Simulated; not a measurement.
{"formula": "Cs2Rb2KCuSb2", "space_group": "R-3m", "property": "refractive index and optical absorption", "method": {"name": "r²SCAN+rVV10 by independent particles, moved to HSE06's gap, without excitons, local fields, phonons or spin–orbit coupling", "program": "dft", "known_error": "In our tests on 54 crystals with direct gaps over 1.2 eV, it missed the refractive index measured below the gap by 3% on average, while Abbe numbers were about a quarter too high, and absorption near the edge was often only half the measured."}, "notes": ["If p, d or f levels of Sb form a band edge, spin–orbit coupling mixes them, which can brighten a weak or forbidden transition, though not one that parity forbids.", "The onsets share the error of HSE06's gap. In our tests on 80 compounds of Cu or Ag, HSE06 missed the measured gap by 0.35 eV on average, and was usually too narrow.", "The remaining notes are on the crystal's structure and ground state.", "The gap in r²SCAN+rVV10 is typically 20 to 30% too narrow, by our tests."], "caution": "Some of these results are doubtful; see the notes after them.", "values": {"refractive_index_at_long_wavelengths": 2.54, "electronic_permittivity": 6.43, "refractive_index_at_589_nm": 3.52, "refractive_index_at_589_nm_by_polarisation": {"across c": 3.18, "along c": 4.12}, "birefringence_at_long_wavelengths": 0.289, "birefringence_at_589_nm": 0.943, "abbe_number": null, "onset_of_direct_absorption_at_1_per_μm_eV": 2.09, "onset_above_band_gap_eV": 0.56, "onset_of_direct_absorption_at_10_per_μm_eV": 2.2, "direct_absorption_at_589_nm_per_μm": 1.2, "efficiency_of_an_ideal_solar_cell_0.5_μm_thick_by_direct_absorption_percent": 16.3}, "structure": {"cell": {"a": 6.227, "c": 28.432}, "sites": [["Cs", "6c", 0, 0, 0.1421], ["Rb", "6c", 0, 0, 0.2847], ["K", "3a", 0, 0, 0], ["Cu", "3b", 0, 0, 0.5], ["Sb", "6c", 0, 0, 0.4123]], "relaxed_in": "r²SCAN+rVV10", "starting_structure": "a calculated one from the Open Quantum Materials Database"}, "ground_state": {"method": "r²SCAN+rVV10", "program": "dft", "energy_above_hull_meV_per_atom": 33, "magnetic_order": "none"}, "notes_on_the_results": {"notes": ["Every transition is moved up by 0.23 eV, which makes the least direct gap 1.67 eV, as in HSE06. The band gap in HSE06 is 1.54 eV, and without phonons nothing is absorbed between the two.", "The transition across r²SCAN+rVV10's least direct gap, at Γ, is forbidden or nearly so: its Kane energy 2|p|²/m is under 0.01 eV. The first transition at that point whose mean Kane energy is 1 eV or more lies 0.51 eV higher.", "Direct absorption that is under 1 per μm, but can still matter in a thick piece, begins at the least direct gap of 1.67 eV.", "The polarisations' onsets lie close together: their spread, from where one reaches 1 per μm to where all do, is 0.02 eV.", "Up to 9 eV, the mean ε₂, smoothed by 0.1 eV, has peaks of 8.6 at 2.4 eV and 10 at 3.8 eV.", "Light of 589 nm lies above the direct gap, so the index there is the real part of a complex one, which we haven't tested and which can change fast with the wavelength. The mean index doesn't rise from 656 nm to 486, where it is 3.09 and 2.93, so it has no Abbe number.", "Sunlight (AM1.5G) offers 27.8 mA/cm² above the band gap of 1.54 eV, of which a film 500 nm thick on a mirror, with no reflection at its front, absorbs 14.5 by direct transitions. With only the radiative loss of a perfect absorber with that gap, a film's efficiency would be 16.3%.", "Spin–orbit coupling, which is left out, narrows the least direct gap by 0.15 eV, and may move the onsets by as much."]}, "run_times": {"this_property": ["HSE06 single point with band energies (8 atoms, 49 k-points, bands at 4 k-points): 64 s on 16 vCPUs (Intel Xeon).", "r²SCAN+rVV10 single point with independent-particle optics (8 atoms, 64 k-points, 101 bands, k·p interpolation between the k-points): 59 s on 4 vCPUs (Intel Xeon).", "r²SCAN+rVV10 single point with independent-particle optics (8 atoms, 64 k-points, 1 k-point for the optics, 15 empty bands): 49 s on 4 vCPUs (Intel Xeon).", "Together these used 24 vCPU-minutes."]}}